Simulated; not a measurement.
{"formula": "RbInSe2", "space_group": "C2/c", "property": "refractive index and optical absorption", "method": {"name": "r²SCAN+rVV10 by independent particles, moved to HSE06's gap, without excitons, local fields, phonons or spin–orbit coupling", "program": "dft", "known_error": "In our tests on 54 crystals with direct gaps over 1.2 eV, it missed the refractive index measured below the gap by 3% on average, while Abbe numbers were about a quarter too high, and absorption near the edge was often only half the measured."}, "notes": ["The onsets share the error of HSE06's gap. In our tests on 150 semiconductors to which it gave 1 to 4 eV, HSE06 missed the measured gap by 0.3 eV on average, and was up to about 1 eV too narrow in ionic ones.", "The remaining notes are on the crystal's structure and ground state.", "The gap in r²SCAN+rVV10 is typically 20 to 30% too narrow, by our tests."], "caution": "Some of these results are doubtful; see the notes after them.", "structure": {"cell": {"a": 11.515, "b": 11.514, "c": 16.234, "beta": 100.15}, "sites": [["Rb", "8f", 0.0343, 0.1865, 0.3899], ["Rb", "8f", 0.2167, 0.437, 0.1152], ["In", "8f", 0.1018, 0.1884, 0.6598], ["In", "8f", 0.1469, 0.4372, 0.8396], ["Se", "4e", 0, 0.4234, 0.25], ["Se", "4e", 0, 0.9506, 0.25], ["Se", "8f", 0.0479, 0.313, 0.94], ["Se", "8f", 0.2025, 0.0619, 0.5605], ["Se", "8f", 0.2365, 0.1872, 0.2505]], "relaxed_in": "r²SCAN+rVV10", "starting_structure": "a measured one from the Crystallography Open Database"}, "values": {"refractive_index_at_long_wavelengths": 2.2, "electronic_permittivity": 4.83, "refractive_index_at_589_nm": 2.35, "refractive_index_at_589_nm_by_polarisation": {"perpendicular to the ab plane": 2.31, "along a": 2.37, "along b": 2.37}, "birefringence_at_long_wavelengths": 0.023, "birefringence_at_589_nm": 0.058, "abbe_number": null, "onset_of_direct_absorption_at_1_per_μm_eV": 2.64, "onset_above_band_gap_eV": 0.04, "onset_of_direct_absorption_at_10_per_μm_eV": 3.41, "direct_absorption_at_589_nm_per_μm": 0, "efficiency_of_an_ideal_solar_cell_0.5_μm_thick_by_direct_absorption_percent": 9.4}, "ground_state": {"method": "r²SCAN+rVV10", "program": "dft", "energy_above_hull_meV_per_atom": 0, "magnetic_order": "none"}, "notes_on_the_results": {"notes": ["Every transition is moved up by 0.48 eV, which makes the least direct gap 2.60 eV, as in HSE06. That is also its band gap.", "The transition across r²SCAN+rVV10's least direct gap, at Γ, is allowed: its Kane energy 2|p|²/m is 4.65 eV, as a mean over polarisations. That is summed over the 4 transitions within about 0.03 eV of the lowest.", "Some polarisation reaches 1 per μm at 2.63 eV, and at 3.02 eV all of them do, a spread of 0.39 eV. The first polarisation lies along a and the last perpendicular to the ab plane, 89° apart.", "Up to 10 eV, the mean ε₂, smoothed by 0.1 eV, has a peak of 7.9 at 6.7 eV.", "The mean index rises by 0.1658 from 656 to 486 nm, for an Abbe number of 8.1, which doesn't count, since the crystal absorbs at or near those wavelengths.", "Sunlight (AM1.5G) offers 5.0 mA/cm² above the band gap of 2.60 eV, of which a film 500 nm thick on a mirror, with no reflection at its front, absorbs 4.5. With only the radiative loss of a perfect absorber with that gap, a film's efficiency would be 9.4%.", "Spin–orbit coupling, which is left out, narrows the least direct gap by 0.13 eV, and may move the onsets by as much."]}, "run_times": {"this_property": ["HSE06 single point with band energies (32 atoms, 9 k-points, bands at 6 k-points): 59 s on 32 vCPUs (AMD EPYC).", "r²SCAN+rVV10 single point with independent-particle optics (32 atoms, 18 k-points, 397 bands, k·p interpolation between the k-points): 80 s on 16 vCPUs (AMD EPYC).", "r²SCAN+rVV10 single point with independent-particle optics (32 atoms, 18 k-points, 1 k-point for the optics, 63 empty bands): 53 s on 16 vCPUs (AMD EPYC).", "Together these used 67 vCPU-minutes."]}}